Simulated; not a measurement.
{"formula": "Ca3Ni8Pt", "space_group": "R-3m", "property": "orbital make-up of the electronic states", "method": {"name": "r²SCAN, with Löwdin's projections of the states", "program": "our DFT code", "known_error": "In our tests on 61 crystals, our DFT code and VASP agreed within 0.05 eV on a centre and 1 point on a share nine times in ten, but another choice of orbitals often changes a share by 10 to 60% of itself, and typically moves a centre by 0.1 eV, or by 0.3 for an early metal's d and 0.7 for a metal's p."}, "notes": ["Our DFT code projects the states on free atoms' orbitals, made orthogonal by Löwdin's method, and our own script averages over energy, so counts and shares are approximate.", "A shell's centre is the mean energy of the middle 80% of its filled states, over all its element's atoms, and its marks are the means around their 10% and 90% points. Its count includes its share of the bonds, so a formally empty shell has one too.", "Energies are from the Fermi level, and states are counted down to −12 eV. A shell may have gaps between its marks, so its centre is a mean and needn't be a level. Weight in a distant band can pull a mark far out, and the centre too.", "Densities of states are of both spins, and are converged to about 5%, except beside narrow peaks and in dips. Those at the Fermi level are averaged over about 0.1 eV, so beside a steep edge they take in its tail.", "The rest of the states lies in shells that aren't named, such as most elements' outer s, or in no orbital, as between the atoms. Most metals' empty p shells aren't projected on, so their neighbours' counts and shares take in part of that weight.", "The empty d shell of Ca is projected on for the shares, and not for the counts.", "The d shell of Ca is wide enough to take in part of the neighbours' states, so its weight at the Fermi level can be too high.", "These states are calculated without spin–orbit coupling, which would split Pt 5d.", "The remaining notes are on the crystal's structure and ground state.", "r²SCAN can give a metal moments that are too large, or that the real one lacks, and can choose the wrong order."], "caution": "The crystal's structure or ground state is in some doubt; see the notes after the results.", "values": {"filled_shells": {"Ni 3d": {"electrons_per_atom": 8.9, "centre_eV": -1.8, "lower_mark_eV": -3.4, "upper_mark_eV": -0.6}, "Pt 5d": {"electrons_per_atom": 9.3, "centre_eV": -3.59, "lower_mark_eV": -4.5, "upper_mark_eV": -1.5}}, "states_at_the_fermi_level_per_eV_per_atom": 0.64, "mean_states_per_eV_per_atom_in_ranges_from_the_fermi_level": {"−1.5 to 0 eV": 1.89, "−0.3 to 0 eV": 0.82, "0 to 0.3 eV": 0.61, "0 to 1.5 eV": 0.51}, "shares_at_the_fermi_level_percent": {"Ni 3d": 75, "Ca 3d": 6, "Pt 5d": 3, "the rest": 16}, "states_at_the_fermi_level_per_eV_per_atom_of_its_element": {"Ca 3d": 0.15, "Ni 3d": 0.73, "Pt 5d": 0.24}}, "structure": {"cell": {"a": 4.965, "c": 24.689}, "sites": [["Ca", "3a", 0, 0, 0], ["Ca", "6c", 0, 0, 0.1387], ["Ni", "6c", 0, 0, 0.3325], ["Ni", "18h", 0.1665, 0.8335, 0.2554], ["Pt", "3b", 0, 0, 0.5]], "relaxed_in": "r²SCAN", "starting_structure": "a calculated one from the Open Quantum Materials Database"}, "ground_state": {"method": "r²SCAN", "program": "our DFT code", "energy_above_hull_meV_per_atom": 0, "magnetic_order": "ferromagnetic", "kind_of_order_is_decided_in_this_method": false}, "notes_on_the_results": {"notes": ["Within 1.5 eV of the Fermi level the density of states, per eV and atom and averaged over about 0.1 eV, is highest (2.77) at −1.15 eV. Within 1.5 eV of the Fermi level it is lowest (0.33) at +0.85 eV.", "The remaining notes are on the crystal's structure and ground state.", "The magnetic order is undecided, since the lowest states are too close to rank with confidence."]}, "run_times": {"this_property": ["Our DFT code, r²SCAN single point with density of states, 2 runs (12 atoms, 9×9×9 k-mesh, 16×16×16 k-mesh for the density of states, spin-polarised): 95 to 96 s each on 16 vCPUs (AMD EPYC).", "Of these, the runs added for the analysis of the shells (methods run: r²SCAN) used 26 vCPU-minutes.", "Of these, the runs added for the analysis of the Fermi level (methods run: r²SCAN) used 25 vCPU-minutes.", "A calculation may also rest on runs that weren't added for it."]}}